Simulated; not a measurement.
{"series": "Al on B's site in different crystals", "what_changes": "the host, in order of its band gap", "about": "These values are gathered from the members' own records, and the series may have further members that aren't given here. A pair of members is compared in the methods that have both. The methods disagree on it if two put it in opposite orders, each by more than any stated margin, and it's otherwise too close to tell if one is within that margin. Signs are counted likewise. A percentage is null where the mean size is within the margin. Agreement between methods doesn't show that they're right.", "quantities": [{"quantity": "formation energy from the elements at 0 K, with the Fermi level in mid-gap, in eV", "methods_and_checks": ["The guest comes from its element at 0 K, and any atom that it replaces returns to its own, so no compound limits their chemical potentials. The Fermi level is in the middle of HSE06's gap, and each method has its own lowest charge there. The elements have r²SCAN's structures and magnetic orders in each method, but for weak moments and moves worth under 0.05 eV, and any change that r²SCAN found in a larger supercell is added in each. Unless it's noted otherwise, the r²SCAN and rev-vdW-DF2 values are VASP's, shifted by our DFT code's difference from it on single points in r²SCAN. The HSE06 value comes from the same code and supercells as its levels, with no dispersion forces. The rev-vdW-DF2 value comes from single points in VASP on r²SCAN's structures and spins, at each charge within 0.5 eV of the lowest in r²SCAN. HSE06's and rev-vdW-DF2's formation energies haven't been checked against measurements."], "members": [{"member": "BAs (F-43m)", "r²SCAN": 1.05, "HSE06": 1.01, "rev-vdW-DF2": 1.16}, {"member": "BP (F-43m)", "r²SCAN": 2.08, "HSE06": 1.99, "rev-vdW-DF2": 2.07}, {"member": "BN (P6_3/mmc)", "r²SCAN+rVV10": 2.39, "rev-vdW-DF2": 2.53}, {"member": "BN (F-43m)", "r²SCAN": 2.34, "HSE06": 2.37, "rev-vdW-DF2": 2.6}], "agreement": {"margin": 0.1, "all methods": {"on_each_member's_sign": {"agree": 4, "disagree": 0}, "on_each_pair's_order": {"agree": 3, "disagree": 0}}, "r²SCAN against rev-vdW-DF2": {"on_each_member's_sign": {"agree": 3, "disagree": 0}, "on_each_pair's_order": {"agree": 3, "disagree": 0}, "mean_difference": -0.12, "mean_absolute_difference_as_percent_of_the_mean_size": 6.5, "mean_absolute_difference_in_changes_between_members_as_percent_of_their_mean_size": 18.8}, "HSE06 against rev-vdW-DF2": {"on_each_member's_sign": {"agree": 3, "disagree": 0}, "on_each_pair's_order": {"agree": 3, "disagree": 0}, "mean_difference": -0.153, "mean_absolute_difference_as_percent_of_the_mean_size": 7.9, "mean_absolute_difference_in_changes_between_members_as_percent_of_their_mean_size": 10.4}}}]}